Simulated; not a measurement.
{"material": "amorphous SiO₂/largely crystalline HfO₂ with an oxide layer of 75% Ga and 25% Pr", "family": "dipole layers between amorphous silica and largely crystalline hafnia", "design": {"dopant": "Ga", "codopant": "Pr", "share": 25}, "added_cations_1e14_per_cm2": {"Ga": 5.44, "Pr": 1.81}, "method": "Learned potentials made this structure. NEP89 quenched the two films, and PET-MAD relaxed them, and then, with every mass set to 25 u, melted the middle of the stack at 5000 K, held it at 3200 K for 4.5 ps, cooled it to 1400 K in 9 ps and then to 100 K, and relaxed it. r²SCAN in our DFT code at 500 eV (PAW, Γ point, dipole correction) then relaxed it for up to 12 steps, towards 0.12 eV/Å. Atoms tagged 0 stayed where the potentials put them, and those tagged 2 moved as one body. The undoped stacks' and crystalline oxides' values were calculated beforehand in our DFT code, with the same PAW files. A threshold shift is the vacuum step of a blank, which is the same stack with a layer of HfO₂, less this stack's. The learned potential is poor for open 4f shells, so it melted La in place of Pr, and only the DFT relaxation tells the two apart. There Pr is trivalent, with its 4f electrons held in the core, so their levels are left out of the gap.", "check_against_measurements": "This method missed its check: for six elements, differences between mean shifts were 0.32 V off, where 0.25 was allowed and predicting no change gives 0.44. That supports a large change's direction, and not its size. The other quantities are unchecked. No measured shift was compared for Ga. No measured shift was compared for Pr.", "limits": "There is no silicon channel, gate metal or fixed charge, and the layer was put at the interface by hand. The potentials have no explicit long-range electrostatics. PET-MAD's energies favour large dipoles more than r²SCAN's do, so it probably exaggerates differences between layers. The slab's free faces can set its gap. The melt's height is fixed by an assumed volume for each oxide, which the added thickness mostly repeats.", "note": "This is one small glass. Its step scatters from glass to glass by 0.6 to 1.2 V, depending on the layer, so only the mean of many is a prediction. A state's shares are as our DFT code divides it among the atoms, and another division would give other shares.", "caution": "Some of these results are doubtful; see the notes after them.", "zero_of_the_shifts": "The blank only adds HfO₂ to HfO₂, which should shift nothing, yet its vacuum step lies 0.26 ± 0.05 V from that of the stack with no layer, for an unknown cause. So the zero of these shifts is unsure by about that much, and those from the blank were mostly more negative than the measured ones. This layer's mean shift is negative from the blank and positive from the stack with no layer, so the calculation doesn't show which way it moves a threshold.", "threshold_shift_of_all_cells_V": {"mean": -0.034, "standard_error": 0.068, "cells": 127, "mean_from_the_stack_with_no_layer": 0.227}, "r2SCAN": {"vacuum_step_hafnia_less_silica_eV": -0.365, "slab_gap_eV": 4.084, "highest_filled_state_shares": {"O": 0.95, "Si": 0.0, "Hf": 0.04, "Ga": 0.0, "Pr": 0.0}, "lowest_empty_state_shares": {"O": 0.55, "Si": 0.03, "Hf": 0.1, "Ga": 0.31, "Pr": 0.01}, "threshold_shift_V": -1.262, "largest_force_left_eV_per_angstrom": 0.62, "dopants": {"Ga": {"effective_coordination_number": 4.04, "oxygen_bond_angstrom": 1.865, "share_of_its_oxygens_on_Si": 0.11, "share_of_its_oxygens_on_Hf": 0.67}, "Pr": {"effective_coordination_number": 5.99, "oxygen_bond_angstrom": 2.44, "share_of_its_oxygens_on_Si": 0.23, "share_of_its_oxygens_on_Hf": 0.69}}, "Si_O_Si_bridges": 46, "oxygens_on_one_Si": 4, "O_O_bonds": 0}, "structure_from_the_learned_potentials": {"cell_angstrom": [10.5, 10.5, 29.0], "elements": "O O O Si O Si Si Si O O O O O O Si O Si Si O O O O O O Si O Si O O Si Si Si O Si O O O Si Si O O O O O O O O Si O O O Si O Si O O O O O O Si O Si O Si O Si O Si O Si O O O O O O O Hf O O O O O O Hf Hf Hf O Hf O Hf O O Hf O O O O O O O O O O Hf O O Hf O O O O Hf O Hf Hf O O O O Hf O Hf O O Hf O O O Hf Hf O O Hf Hf Hf Hf O Hf Hf O O Hf Ga O Pr Ga Ga O O O O O O Ga Ga O O O Ga O O Pr", "tags": "10100011111111100111100011000101010111110011101110101110000000100111000011211211212212221111122212121121122211221111222221211221111121222221222111111111111111111111", "positions_angstrom": [[4.916, 7.802, 11.236], [4.009, 0.845, 5.839], [1.553, 1.916, 12.23], [4.506, 9.771, 5.954], [3.148, 3.468, 6.307], [2.521, 4.906, 6.903], [3.421, 4.798, 9.799], [9.253, 2.968, 9.3], [7.383, 8.519, 12.303], [8.85, 6.331, 12.678], [9.554, 2.566, 12.53], [10.085, 8.664, 12.488], [2.317, 5.609, 10.625], [5.195, 7.85, 13.71], [6.155, 0.511, 11.063], [4.399, 2.02, 8.199], [7.486, 9.611, 6.146], [4.049, 1.925, 9.816], [5.988, 10.138, 15.087], [3.249, 0.759, 10.645], [7.491, 1.092, 11.82], [7.993, 0.663, 6.004], [10.472, 0.589, 6.389], [8.596, 8.468, 5.731], [5.73, 8.58, 12.41], [6.862, 6.14, 11.305], [9.773, 7.464, 6.287], [3.448, 8.718, 5.243], [9.188, 4.302, 8.417], [2.692, 0.744, 12.222], [3.411, 1.947, 6.902], [7.349, 5.484, 12.74], [0.634, 7.739, 5.398], [0.447, 2.962, 11.791], [2.069, 1.305, 7.56], [2.006, 9.758, 12.365], [1.61, 7.1, 12.593], [8.802, 7.887, 11.867], [2.071, 5.582, 12.215], [8.065, 3.109, 10.344], [2.666, 6.396, 6.195], [0.243, 10.16, 8.784], [9.026, 8.14, 10.227], [3.196, 3.252, 10.143], [4.561, 7.655, 16.311], [9.349, 5.873, 6.214], [6.102, 9.981, 9.796], [1.116, 8.494, 11.922], [1.057, 8.27, 10.3], [8.902, 1.745, 8.283], [5.484, 1.896, 10.563], [9.834, 4.478, 6.928], [4.895, 5.238, 10.215], [8.063, 2.609, 11.87], [0.144, 2.911, 10.177], [1.863, 9.152, 7.083], [10.144, 7.732, 7.864], [6.03, 9.548, 5.373], [9.42, 3.087, 6.123], [0.948, 4.583, 7.077], [9.185, 1.55, 6.682], [3.348, 5.159, 8.26], [5.618, 6.65, 10.36], [7.209, 9.273, 7.708], [2.166, 7.961, 5.969], [5.426, 10.157, 12.233], [10.333, 8.592, 9.26], [7.388, 3.853, 12.643], [1.078, 0.036, 7.445], [4.611, 9.432, 7.552], [5.838, 8.989, 8.506], [5.655, 7.423, 8.895], [0.06, 2.705, 18.044], [1.191, 4.111, 15.247], [1.641, 4.382, 23.704], [2.603, 3.235, 17.717], [8.446, 6.352, 18.426], [4.08, 0.872, 23.754], [9.798, 0.655, 18.19], [4.859, 4.578, 16.283], [1.676, 2.635, 21.748], [7.59, 8.336, 16.11], [1.64, 0.881, 23.701], [6.893, 7.876, 23.705], [0.539, 0.85, 20.044], [5.518, 4.376, 22.231], [0.269, 4.378, 22.229], [8.186, 6.125, 23.329], [2.97, 4.352, 19.902], [6.929, 2.709, 19.534], [3.894, 0.915, 16.454], [1.743, 6.097, 19.571], [3.117, 6.155, 17.959], [4.083, 4.374, 23.755], [5.517, 0.874, 22.232], [9.33, 0.877, 23.757], [1.003, 1.05, 16.194], [1.678, 9.626, 21.747], [5.755, 0.88, 20.128], [9.333, 4.376, 23.755], [8.94, 4.824, 15.886], [0.593, 7.862, 20.056], [9.649, 2.629, 21.939], [5.68, 4.358, 20.101], [0.554, 6.805, 15.234], [8.184, 9.624, 23.33], [9.654, 9.63, 21.941], [4.401, 2.624, 21.942], [7.124, 9.848, 19.672], [5.958, 9.992, 17.965], [6.928, 6.127, 21.746], [9.652, 6.127, 21.936], [3.136, 7.8, 19.912], [4.318, 4.366, 18.337], [6.068, 7.965, 19.942], [9.433, 4.515, 18.332], [8.183, 2.626, 23.332], [4.402, 9.623, 21.939], [6.929, 9.621, 21.748], [6.892, 4.378, 23.702], [1.642, 7.875, 23.698], [6.727, 4.079, 15.785], [1.679, 6.123, 21.743], [1.881, 9.468, 19.633], [0.457, 5.855, 17.99], [4.403, 6.124, 21.939], [0.267, 0.88, 22.232], [8.248, 1.177, 19.463], [2.94, 0.937, 19.243], [5.625, 6.031, 18.281], [4.469, 7.731, 18.347], [1.714, 2.696, 19.569], [9.334, 7.874, 23.751], [8.738, 9.335, 18.688], [0.27, 7.876, 22.227], [5.521, 7.874, 22.232], [2.934, 6.124, 23.327], [2.932, 2.626, 23.33], [4.082, 7.874, 23.755], [7.003, 5.98, 19.685], [2.934, 9.623, 23.329], [6.926, 2.625, 21.749], [6.89, 0.875, 23.702], [10.255, 5.256, 14.529], [2.32, 0.013, 16.837], [6.158, 2.426, 15.008], [3.16, 5.982, 15.376], [4.876, 1.11, 14.838], [4.579, 0.862, 18.301], [0.748, 4.514, 12.391], [8.25, 4.29, 19.972], [7.573, 3.597, 17.663], [0.738, 9.664, 17.896], [3.175, 9.291, 17.921], [3.63, 1.075, 13.48], [7.218, 10.167, 16.445], [1.319, 2.81, 16.477], [6.771, 5.602, 14.238], [3.196, 5.173, 13.233], [8.646, 0.69, 16.612], [5.947, 8.213, 15.295], [5.296, 2.561, 18.268], [0.422, 4.364, 20.059], [9.751, 7.756, 17.15]]}, "structure_after_r2SCAN": {"cell_angstrom": [10.5, 10.5, 29.0], "elements": "O O O Si O Si Si Si O O O O O O Si O Si Si O O O O O O Si O Si O O Si Si Si O Si O O O Si Si O O O O O O O O Si O O O Si O Si O O O O O O Si O Si O Si O Si O Si O Si O O O O O O O Hf O O O O O O Hf Hf Hf O Hf O Hf O O Hf O O O O O O O O O O Hf O O Hf O O O O Hf O Hf Hf O O O O Hf O Hf O O Hf O O O Hf Hf O O Hf Hf Hf Hf O Hf Hf O O Hf Ga O Pr Ga Ga O O O O O O Ga Ga O O O Ga O O Pr", "tags": "10100011111111100111100011000101010111110011101110101110000000100111000011211211212212221111122212121121122211221111222221211221111121222221222111111111111111111111", "positions_angstrom": [[4.922, 7.662, 11.336], [4.009, 0.845, 5.839], [1.174, 1.51, 12.038], [4.506, 9.771, 5.954], [3.148, 3.468, 6.307], [2.521, 4.906, 6.903], [3.386, 4.83, 9.822], [9.196, 2.968, 9.292], [7.28, 8.606, 12.25], [8.853, 6.522, 12.521], [9.434, 2.595, 12.466], [9.984, 8.836, 12.361], [2.358, 5.703, 10.684], [5.096, 8.161, 13.839], [6.041, 0.532, 11.059], [4.399, 2.02, 8.199], [7.486, 9.611, 6.146], [3.95, 1.935, 9.787], [5.636, 11.068, 14.799], [3.115, 0.724, 10.494], [7.33, 1.143, 11.869], [7.993, 0.663, 6.004], [10.472, 0.589, 6.389], [8.596, 8.468, 5.731], [5.632, 8.615, 12.423], [7.013, 6.19, 11.029], [9.773, 7.464, 6.287], [3.448, 8.718, 5.243], [9.188, 4.302, 8.417], [2.556, 0.674, 12.066], [3.411, 1.947, 6.902], [7.383, 5.584, 12.511], [0.634, 7.739, 5.398], [0.362, 2.849, 11.747], [2.069, 1.305, 7.56], [2.114, 9.575, 12.334], [1.236, 7.001, 12.652], [8.698, 8.06, 11.725], [2.017, 5.52, 12.273], [7.946, 3.05, 10.269], [2.666, 6.396, 6.195], [0.243, 10.16, 8.784], [8.921, 8.303, 10.113], [3.114, 3.276, 10.129], [3.985, 8.954, 16.075], [9.349, 5.873, 6.214], [6.079, 9.993, 9.786], [1.017, 8.464, 11.894], [0.974, 8.208, 10.284], [8.902, 1.745, 8.283], [5.35, 1.906, 10.58], [9.834, 4.478, 6.928], [4.89, 5.212, 10.219], [7.961, 2.647, 11.83], [0.073, 2.903, 10.133], [1.863, 9.152, 7.083], [10.144, 7.732, 7.864], [6.03, 9.548, 5.373], [9.42, 3.087, 6.123], [0.948, 4.583, 7.077], [9.185, 1.55, 6.682], [3.348, 5.159, 8.26], [5.618, 6.623, 10.321], [7.209, 9.273, 7.708], [2.166, 7.961, 5.969], [5.229, 10.152, 12.143], [10.297, 8.621, 9.228], [7.339, 3.975, 12.514], [1.078, 0.036, 7.445], [4.611, 9.432, 7.552], [5.838, 8.989, 8.506], [5.655, 7.423, 8.895], [-0.379, 3.889, 17.774], [0.902, 5.417, 15.065], [1.085, 5.616, 23.447], [2.151, 4.444, 17.48], [7.995, 7.577, 18.29], [3.524, 2.107, 23.496], [9.243, 1.909, 18.002], [4.488, 5.718, 16.043], [1.12, 3.869, 21.49], [7.206, 9.444, 16.02], [1.084, 2.116, 23.443], [6.337, 9.11, 23.447], [0.011, 2.068, 19.801], [4.962, 5.61, 21.973], [-0.287, 5.613, 21.971], [7.63, 7.359, 23.071], [2.452, 5.579, 19.667], [6.403, 3.917, 19.296], [3.413, 2.025, 16.173], [1.25, 7.313, 19.33], [2.641, 7.336, 17.686], [3.527, 5.609, 23.497], [4.961, 2.108, 21.974], [8.774, 2.112, 23.499], [0.643, 2.309, 15.727], [1.122, 10.861, 21.489], [5.204, 2.086, 19.86], [8.777, 5.611, 23.497], [8.666, 6.096, 15.932], [0.052, 9.126, 19.749], [9.093, 3.864, 21.681], [5.134, 5.578, 19.835], [0.151, 8.207, 15.159], [7.628, 10.859, 23.072], [9.098, 10.864, 21.683], [3.845, 3.859, 21.684], [6.588, 11.064, 19.419], [5.532, 11.256, 17.67], [6.372, 7.362, 21.488], [9.096, 7.361, 21.678], [2.588, 9.003, 19.659], [3.819, 5.583, 18.115], [5.51, 9.205, 19.678], [8.958, 5.737, 18.105], [7.627, 3.861, 23.074], [3.846, 10.858, 21.681], [6.373, 10.855, 21.49], [6.336, 5.613, 23.444], [1.086, 9.11, 23.441], [6.233, 4.918, 15.629], [1.122, 7.358, 21.485], [1.37, 10.727, 19.4], [0.004, 7.067, 17.785], [3.847, 7.359, 21.681], [-0.29, 2.114, 21.974], [7.722, 2.391, 19.273], [2.442, 2.22, 19.042], [5.145, 7.257, 17.999], [3.92, 8.928, 18.109], [1.216, 3.916, 19.321], [8.778, 9.109, 23.494], [8.251, 10.595, 18.485], [-0.287, 9.11, 21.969], [4.965, 9.108, 21.974], [2.377, 7.358, 23.069], [2.376, 3.86, 23.072], [3.526, 9.108, 23.498], [6.485, 7.207, 19.438], [2.378, 10.857, 23.071], [6.37, 3.859, 21.491], [6.333, 2.11, 23.444], [9.923, 6.592, 14.564], [1.793, 1.213, 16.568], [5.644, 3.285, 14.872], [2.917, 7.061, 15.033], [4.425, 1.945, 14.614], [4.065, 2.058, 18.039], [0.958, 4.263, 12.297], [7.684, 5.501, 19.715], [7.188, 4.622, 17.436], [0.269, 10.974, 17.613], [2.741, 10.606, 17.77], [3.443, 1.37, 13.2], [6.819, 11.303, 16.197], [0.906, 4.011, 16.216], [6.714, 5.95, 13.89], [3.216, 5.494, 13.285], [8.202, 1.891, 16.343], [5.559, 9.24, 15.229], [4.805, 3.77, 17.975], [-0.112, 5.577, 19.815], [9.34, 8.99, 17.076]]}, "notes_on_the_results": {"known_limit": "Where our DFT code holds a lanthanide's 4f shell in the core, it uses pslibrary's PAW files with an added f projector. That projector was set by agreement with VASP, so a repeat in VASP isn't wholly independent. "}, "run_times": ["melt and quench of 2 cells with the learned potential PET-MAD, 64 runs (164 atoms): 2,189 to 5,315 s each on 4 vCPUs (AMD EPYC, Intel Xeon).", "r²SCAN relaxation in our DFT code, 127 runs (164 atoms): 112 to 1,288 s each on 16 vCPUs (AMD EPYC, Intel Xeon).", "HSE06 single point in our DFT code, 4 runs (164 atoms): 423 to 804 s each on 16 vCPUs (AMD EPYC, Intel Xeon).", "r²SCAN relaxation in our DFT code (164 atoms): 599 s on 16 vCPUs (AMD EPYC)."]}